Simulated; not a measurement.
{"formula": "YCo3O6", "space_group": "C2/m", "property": "point defect", "of": {"defect": "interstitial H"}, "method": {"name": "HSE06 supercell at one k-point, with the atoms held where r²SCAN left them after a search in PBEsol, and corrected for its size", "program": "VASP 6.6.1, with our DFT code for the band gap and the permittivities, and pydefect 0.10.1 for the correction"}, "notes": ["Charges from +1 to −3 were calculated, in a supercell of 80 atoms whose images lie 9.8 Å apart. There, at one mean-value k-point, away from Γ, VASP relaxed 20 defect structures with PBEsol, and then, with r²SCAN, the best at each charge that the defect held. A relaxation stops, often at its first step in the second functional, once it is predicted to gain under 4 meV more in the first or 8 meV in the second, and that gain is counted. One that runs out of steps may have up to 50 meV left. The size correction (after Kumagai and Oba) uses a static permittivity of 11.2 to 11.6 by axis.", "Each charge's spin was chosen at a k-point that splits degenerate levels, and in PBEsol unless another came close there, so a higher one may be the true one. Only its likeliest places were calculated, so a lower one may have been missed. Only the nearest neighbours are listed, so longer bonds may be left out. The host's Co may turn high-spin beside a defect, which wasn't sought, so lower states may have been missed.", "HSE06 may make the gap of a non-magnetic compound of Co far too wide, as it does pyrite's by over 1 eV, so levels may lie nearer one edge or both than is given.", "The remaining notes are on the crystal's structure and ground state.", "The gap in r²SCAN is typically 20 to 30% too narrow, by our tests."], "caution": "Some of these results are doubtful; see the notes after them.", "values": {"host_band_gap_eV": 4.17, "stable_charges": null, "transition_levels": [{"charges": "+1/0", "above_valence_band_eV": 2.18, "below_conduction_band_eV": 1.99}]}, "structure": {"cell": {"a": 4.881, "b": 8.448, "c": 5.452, "beta": 107.28}, "sites": [["Y", "2a", 0, 0, 0], ["Co", "2d", 0, 0.5, 0.5], ["Co", "4h", 0, 0.1682, 0.5], ["O", "4i", 0.2277, 0, 0.6907], ["O", "8j", 0.2319, 0.3345, 0.6928]], "relaxed_in": "r²SCAN", "starting_structure": "a guess, made by putting other elements into another crystal's structure, and relaxing or resizing it with learned potentials"}, "ground_state": {"method": "r²SCAN", "program": "our DFT code", "energy_above_hull_meV_per_atom": 5, "magnetic_order": "none"}, "notes_on_the_results": {"notes": ["VASP then ran HSE06 on five of the defect's structures and on the perfect cell, with the atoms held. Those are the states that were stable in r²SCAN or might become so, and the hybrid hasn't tested any other charge. The valence-band top is the perfect cell's highest level, moved by r²SCAN's step from its k-point to the true top, and the gap of 4.2 eV is HSE06's by our DFT code.", "The study in r²SCAN has these doubts. The closed shell at a charge of −1 came out unstable beside a stable open one, from whose structure it wasn't started. So a lower form or spin of it may have been missed, and its energy and levels aren't settled. A charge more negative than −1 would be unusual for this defect, and isn't counted. Its last electrons may be trapped on the host's atoms beside it. Whether a charge more negative than −1 is stable isn't known, since that turns on an energy that this method can't give. The hybrid ran only on its structures, so a level beside a charge of −1 and −2 isn't settled here either.", "As the Fermi level rises through the gap, the defect's charge seems to go from +1 to 0, then −2. (+1/0) lies 2.18 eV above the valence-band top and 1.99 eV below the conduction-band bottom. (0/−2) isn't settled, and came out 3.14 eV above the valence-band top and 1.03 eV below the conduction-band bottom. It takes more than one electron at once (negative U), and there the charge −1 lies 1.62 eV higher.", "Counting from the valence-band top, the study from r²SCAN's energies, in the same gap, has (+1/0) at 2.48 eV; (0/−2) at 3.38 eV. Not all of that study's levels are settled.", "At a charge of +1, it has 1 O at 0.98 Å. At a charge of 0, with one unpaired electron and 87% of the atoms' spin on one Co, it has 1 O at 0.98 Å. At a charge of −2, with three unpaired electrons and 87% of the atoms' spin on three Co, it has 1 O at 0.97 Å, and one O atom has moved 1.1 Å off its site."], "on_the_method": {"known_error": "This sort of defect wasn't checked systematically, but donors' levels deeper than 0.1 eV were 0.3 eV from measured ones on average, and anion vacancies' 0.5 eV."}}, "run_times": {"this_property": ["Our DFT code, r²SCAN single point (10 atoms, 100 k-points): 6 s on 4 vCPUs (Intel Xeon).", "Our DFT code, HSE06 single point with band energies (10 atoms, 100 k-points, bands at 9 k-points): 79 s on 16 vCPUs (Intel Xeon).", "Our DFT code, r²SCAN single point with band energies (10 atoms, 180 k-points, bands at 4 k-points): 9 s on 4 vCPUs (Intel Xeon).", "Our DFT code, r²SCAN DFPT Γ-point phonons, permittivity and Born charges with their ground state (10 atoms, 180 k-points, further k-points of its own for the field's response): 33 s on 16 vCPUs (Intel Xeon).", "pydefect, finite-size charge corrections, 27 runs: 1 to 3 s each on 4 vCPUs (AMD EPYC), summing to 58 s.", "Its runs, timed or not, include those on the perfect crystal, and the semilocal search for the defect's structures."]}}